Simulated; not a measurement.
{"formula": "K5AuO2Te", "space_group": "P4/mmm", "property": "spin–orbit splittings at the band edges", "method": {"name": "r²SCAN with spin–orbit coupling", "program": "dft", "known_error": "In our tests on 11 semiconductors with no atom heavier than tellurium, r²SCAN's split-off energies were typically 5% under the measured ones (in Carrier and Wei, arXiv:cond-mat/0403409), while its gaps are usually too narrow, and its spin splittings have had only one test against measurement (Sakano et al., arXiv:1205.3005)."}, "notes": ["The bands, and so the gap, were made self-consistent with spin–orbit coupling, with no atom moved.", "The crystal has an inversion, which with time reversal keeps every level twofold, so no band's spins are split.", "The remaining notes are on the crystal's structure and ground state.", "In our tests on compounds of Rh, Ir, Pd, Pt or Au with oxygen or a halogen, the gap in r²SCAN+rVV10 was typically 30 to 50% narrower than HSE06's, which may itself be too wide.", "With spin–orbit coupling a gap in r²SCAN+rVV10 is usually too narrow, so it needn't be nearer the real one than the gap without."], "values": {"r²SCAN_gap_without_the_coupling_eV": 1.54, "r²SCAN_gap_with_the_coupling_eV": 1.4, "valence_top_at": "Z", "conduction_bottom_at": "X", "valence_spin_splitting_meV": 0, "valence_spin_splitting_coefficient_α_eV_Å": 0, "conduction_spin_splitting_meV": 0, "conduction_spin_splitting_coefficient_α_eV_Å": 0}, "structure": {"cell": {"a": 5.337, "c": 9.182}, "sites": [["K", "1a", 0, 0, 0], ["K", "4i", 0, 0.5, 0.2611], ["Au", "1b", 0, 0, 0.5], ["O", "2g", 0, 0, 0.2823], ["Te", "1c", 0.5, 0.5, 0]], "relaxed_in": "r²SCAN+rVV10", "starting_structure": "a calculated one from the Open Quantum Materials Database"}, "ground_state": {"method": "r²SCAN+rVV10", "program": "dft", "energy_above_hull_meV_per_atom": 0, "magnetic_order": "none"}, "notes_on_the_results": {"notes": ["Without the coupling, neither edge is a threefold level that lies clear of the other bands, so no split-off energy is given."]}, "run_times": {"this_property": ["r²SCAN single point, 2 runs (9 atoms): 12 s (36 k-points) and 13 s (150 k-points) on 4 vCPUs (Intel Xeon).", "r²SCAN single point with band energies, 2 runs (9 atoms, 36 k-points): 15 s (bands at 19 k-points) and 16 s (bands at 45 k-points) on 4 vCPUs (Intel Xeon).", "r²SCAN+SOC single point with band energies (9 atoms, 36 k-points, with a search for the band edges over many further k-points): 10 s on 16 vCPUs (Intel Xeon).", "Together these used 6.4 vCPU-minutes."]}}